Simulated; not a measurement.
{"formula": "CaAgTl", "space_group": "P-6m2", "property": "electric field gradients and quadrupole couplings", "method": {"name": "r²SCAN", "program": "dft", "known_error": "In our tests on 74 crystals, 83 quadrupole couplings of various elements lay typically 10% from the measured ones, and within 25% four times in five, though small ones can be far off."}, "notes": ["The gradients are for atoms at rest. Vzz is the tensor's principal value of largest size. A coupling is the size of eQVzz/h, for the isotope's tabulated quadrupole moment Q (Stone, IAEA, INDC(NDS)-0833, 2021).", "Spin–orbit coupling is left out, which can move the gradients at and beside Tl. In our tests it moved some heavy elements' by next to nothing, and Bi's in Bi₂Se₃ by over half.", "We haven't compared a gradient at Tl with measurement, so the known error doesn't cover it."], "caution": "Some of these results are doubtful; see the notes after them.", "structure": {"cell": {"a": 4.916, "c": 3.593}, "sites": [["Ca", "1a", 0, 0, 0], ["Ag", "1d", "1/3", "2/3", 0.5], ["Tl", "1f", "2/3", "1/3", 0.5]], "relaxed_in": "r²SCAN", "starting_structure": "a calculated one from the Alexandria database"}, "values": {"sites": {"Ca": {"Vzz_1e21_V_per_m2": -0.13, "asymmetry": 0.0, "Vzz_axis": "along c (towards a neighbouring Ca)", "isotope": "43Ca", "quadrupole_coupling_size_MHz": 0.128, "highest_NQR_line_MHz": 0.027}, "Ag": {"Vzz_1e21_V_per_m2": 11.3, "asymmetry": 0.0}, "Tl": {"Vzz_1e21_V_per_m2": 41.2, "asymmetry": 0.0}}}, "ground_state": {"method": "r²SCAN", "program": "dft", "energy_above_hull_meV_per_atom": 3, "magnetic_order": "none"}, "notes_on_the_results": {"notes": ["At Ca, a coarser mesh of k-points changes the gradient by 5%.", "At Ag and Tl, a coarser mesh of k-points may change the gradient by up to a quarter, or by 0.04 × 10²¹ V/m² where it is small."]}, "run_times": {"this_property": ["r²SCAN single point with electric field gradients (3 atoms, 16,399 k-points): 33 s on 16 vCPUs (Intel Xeon).", "r²SCAN single point with electric field gradients (3 atoms, 6,647 k-points): 33 s on 4 vCPUs (Intel Xeon).", "Together these used 11 vCPU-minutes."]}}